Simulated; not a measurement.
{"reaction": "TiHI3 → TiI2 + HI", "what": "Reductive elimination of H–I from hydridotriiodotitanium, in the gas", "about": "Each species is calculated as one uncharged molecule in vacuum, in its lowest form found, whatever its form in a real solid, liquid or vapour. Molecules are chosen to fill series, and some have never been made.", "series": ["Reductive elimination of H–X from TiHX3, in the gas"], "method": {"program": "The DFT code, in Gaussian basis sets, with all electrons and scalar relativity (X2C).", "structures": "Shapes, conformers and spins were searched with the learned potential OrbMol-v2. The lowest few of each spin were then relaxed in PBE0-D3(BJ), which also gave the harmonic vibrations. That used x2c-TZVPPall on C and H, and the energies' basis on other atoms.", "energies": "Single points on those structures, each with a search for lower electronic states, in x2c-TZVPPall (quadruple zeta from K on) with added diffuse functions, and with no counterpoise correction. Open shells are unrestricted, and so is a singlet where that lowers it. Each species has the spin that is lowest in ωB97M-V, which is the main method. ωB97M(2) is a double hybrid. Its second-order term can fail badly for a partly filled d shell, above all in the first row.", "CCSD(T)": "On restricted Hartree–Fock orbitals, in x2c-TZVPPall, plus MP2's change on going to x2c-QZVPPall with added diffuse functions. Hf to Hg instead have cc-pwCVTZ-PP and cc-pwCVQZ-PP, with core potentials. The valence is correlated, with any shells just under it, and the rest is frozen. It isn't extrapolated to a complete basis.", "thermal_terms": "An ideal gas at 1 bar, of rigid rotors with PBE0-D3(BJ)'s unscaled harmonic vibrations. The entropy of modes under about 100 cm⁻¹ is damped by Grimme's formula. Only one conformer counts, so entropies and free energies of floppy molecules are rough. All the methods share these terms, and the spin–orbit shift.", "charges_and_bond_orders": "Intrinsic charges and spin populations come from the DFT code's own form of intrinsic atomic orbitals, and bond orders are Wiberg–Mayer indices in similar orbitals.", "spin_orbit_coupling": "Its shift is that of self-consistent two-component PBE0, in a triple-zeta basis with spin–orbit core potentials on heavy atoms. A light degenerate radical has its first-order lowering instead, and a free F, Cl or Br atom has its hydride's shift plus that lowering (an atom's from the DFT code's built-in PBE atom)."}, "check_against_measurements": "This reaction counts as unchecked, as the check had too few cases like it. On 16 measured enthalpies of reductive elimination (of H2, CH4, SiH4 or a halogen, mostly from groups 13 and 14), ωB97M-V is off by a mean of 11 kJ/mol (3.7%), and passes the marks that were set beforehand.", "check_of_the_search": "Of 139 random reactions that were searched again, with 2.5 times the effort and other random starts, 0 of 263 species and 2 of 32 saddles came out over 4 kJ/mol lower. The largest fall in a barrier was 41 kJ/mol (13%). The reaction enthalpies moved by a mean of 0.1 kJ/mol (0.04%). That leaves out 1 whose repeat hadn't ended.", "doubts": ["Some of these results are doubtful; see the notes after them."], "products_less_reactants": {"enthalpy_at_298_K_kJ_per_mol": {"ωB97M-V": 156.4, "PBE0-D3(BJ)": 185.8, "r²SCAN-D4": 229.4, "ωB97M(2)": 210.1, "CCSD(T)": 217.6}, "agreement": "The 5 values agree on its sign. They span 73 kJ/mol, or 47% of ωB97M-V's.", "its_parts_kJ_per_mol": {"ωB97M-V electronic energy": 155.5, "spin–orbit shift": 2.0, "PBE0-D3(BJ) zero-point energy": -5.4, "heating to 298 K": 4.3}, "PBE0-D3(BJ)_entropy_at_298_K_J_per_mol_K": 152, "ωB97M-V_Gibbs_energy_at_1_bar_kJ_per_mol": {"298 K": 111, "500 K": 80, "700 K": 49}, "D3(BJ)_dispersion's_part_of_PBE0's_value_kJ_per_mol": 14.3}, "barrier": {"path": "One step, in the reactant's spin, in which a hydrogen moves from the centre to the ligand, which leaves. No other mechanism was searched, and one may be faster. No saddle in the product's spin was searched, nor the crossing to it, so the real rate may be higher or lower by powers of ten.", "search": "It's the lowest found in 16 tries with the learned potential OrbMol-v2, refined in PBE0-D3(BJ). It was followed downhill to both sides in PBE0-D3(BJ) too.", "check_against_measurements": "This reaction counts as unchecked, as the check had too few cases like it. A check on 9 measured activation energies (of β-hydride elimination from alkyls of B, Al and Ga, and of the decay of SiH4, Si2H6 and GeH4) missed its marks, as only 5 gave a saddle in PBE0. With ωB97M-V added for such saddles, 9 of the same cases give one, and ωB97M-V is off by a mean of 10 kJ/mol (6.3%), and most on Si2H6, whose saddle lies under its products. Its changes between like molecules are 83% off, and too few are clear for a verdict.", "notes": ["The saddle is a singlet, and leads to products of that spin or to their complex. Reaching the triplet product needs a change of spin, and a saddle in that spin may lie lower."], "from_the_separate_reactants_to_the_saddle_without_tunnelling": {"enthalpy_at_298_K_kJ_per_mol": {"ωB97M-V": 159.2, "PBE0-D3(BJ)": 179.0, "r²SCAN-D4": 218.2, "ωB97M(2)": 216.7}, "agreement": "The 4 values agree on its sign. They span 59 kJ/mol, or 37% of ωB97M-V's.", "no_value": {"CCSD(T)": "A species has opposed spins, which this run wasn't set up to hold."}, "its_parts_kJ_per_mol": {"ωB97M-V electronic energy": 164.5, "spin–orbit shift": -2.0, "PBE0-D3(BJ) zero-point energy": -5.0, "heating to 298 K": 1.6}, "PBE0-D3(BJ)_entropy_at_298_K_J_per_mol_K": 29, "ωB97M-V_Gibbs_energy_at_1_bar_kJ_per_mol": {"298 K": 151, "500 K": 146, "700 K": 142}, "D3(BJ)_dispersion's_part_of_PBE0's_value_kJ_per_mol": 2.6}, "saddle_in_PBE0-D3(BJ)": {"imaginary_wavenumber_cm⁻¹": 557, "breaking": [{"bond": "Ti–H", "length_Å": 2.663, "order": 0.08}, {"bond": "Ti–I", "length_Å": 2.856, "order": 0.42}], "forming": [{"bond": "I–H", "length_Å": 1.641, "order": 0.91}], "moving_hydrogen's_intrinsic_charge_e": 0.08, "centre's_intrinsic_charge_e": 0.79, "atoms_Å": "Ti 0.000 0.000 0.000; H 2.188 -1.207 0.920; I 0.521 0.492 -2.505; I 2.381 0.295 1.550; I -1.932 -0.886 1.507"}}, "rates": {"method": "Transition-state theory for this one path, with no tunnelling or recrossing. It's capped where the step or its reverse would outrun the collisions of hard spheres 5 Å across. No saddle in the product's spin was searched, nor the crossing to it, so the real rate may be higher or lower by powers of ten. It's the forward rate alone, in the high-pressure limit, so a small molecule at a reactor's pressure can be far slower, and a surface far faster. The rates aren't checked against measurements, and an error of 10 kJ/mol changes one 8-fold at 300 °C. The methods share their entropies, whose error can be tenfold too, and isn't in the spread.", "200 °C": {"log10_of_the_rate_per_s": {"ωB97M-V": -3.2, "PBE0-D3(BJ)": -5.4, "r²SCAN-D4": -9.7, "ωB97M(2)": -9.5}, "spread_across_methods_in_powers_of_ten": 6.5, "in_ωB97M-V": {"set_by": "the saddle", "ΔH_kJ_per_mol": 158, "log10_of_the_prefactor_of_exp(−ΔH/RT)_per_s": 14.3}}, "300 °C": {"log10_of_the_rate_per_s": {"ωB97M-V": -0.1, "PBE0-D3(BJ)": -1.9, "r²SCAN-D4": -5.5, "ωB97M(2)": -5.3}, "spread_across_methods_in_powers_of_ten": 5.4, "in_ωB97M-V": {"set_by": "the saddle", "ΔH_kJ_per_mol": 158, "log10_of_the_prefactor_of_exp(−ΔH/RT)_per_s": 14.3}}, "400 °C": {"log10_of_the_rate_per_s": {"ωB97M-V": 2.1, "PBE0-D3(BJ)": 0.6, "r²SCAN-D4": -2.5, "ωB97M(2)": -2.4}, "spread_across_methods_in_powers_of_ten": 4.6, "in_ωB97M-V": {"set_by": "the saddle", "ΔH_kJ_per_mol": 157, "log10_of_the_prefactor_of_exp(−ΔH/RT)_per_s": 14.3}}}, "species": [{"species": "TiHI3", "name": "hydridotriiodotitanium", "formula": "HI3Ti", "spin": "singlet", "starts_relaxed": {"by the learned potential": 16, "by DFT, until clearly higher": 3}, "in_PBE0-D3(BJ)": {"bonds_to_the_centre": [{"ligand": "H", "count": 1, "distances_Å": {"Ti–H": 1.658}, "bond_order": 0.87, "relaxed_force_constant_N_per_m": 190, "ligand's_intrinsic_charge_e": -0.21}, {"ligand": "I", "count": 3, "distances_Å": {"Ti–I": 2.525}, "bond_order": 1.15, "relaxed_force_constant_N_per_m": 176, "ligand's_intrinsic_charge_e": -0.24}], "angles_degrees": {"H–Ti–I": [101], "I–Ti–I": [116]}, "centre's_charge_e": {"intrinsic": 0.93, "Bader": 1.74}, "dipole_moment_D": 0.48, "highest_filled_level_eV": -7.87, "orbital_gap_eV": 4.47, "zero_point_energy_kJ_per_mol": 22.6, "entropy_at_298_K_J_per_mol_K": 386, "strongest_harmonic_infrared_bands_[cm⁻¹,km/mol]": [[190, 1], [321, 108], [473, 75], [1829, 98]], "atoms_Å": "Ti 0.000 0.000 0.000; H 0.395 -1.608 0.091; I 0.201 0.418 -2.482; I 1.787 1.035 1.453; I -2.341 -0.006 0.945"}}, {"species": "TiI2", "name": "titanium diiodide", "formula": "I2Ti", "spin": "triplet", "⟨S²⟩_in_ωB97M-V": 2.005, "spins_tried": ["singlet", "triplet"], "electronic_energies_of_other_low_spins_over_this_one_kJ_per_mol": {"broken-symmetry singlet (a mixture of spins, with ⟨S²⟩ = 1.00 in ωB97M-V)": {"ωB97M-V": 36.0, "PBE0-D3(BJ)": 40.3, "r²SCAN-D4": 46.2, "ωB97M(2)": 39.2}}, "starts_relaxed": {"by the learned potential": 14, "by DFT, until clearly higher": 6}, "in_PBE0-D3(BJ)": {"bonds_to_the_centre": [{"ligand": "I", "count": 2, "distances_Å": {"Ti–I": 2.597}, "bond_order": 0.87, "relaxed_force_constant_N_per_m": 146, "ligand's_intrinsic_charge_e": -0.47}], "angles_degrees": {"I–Ti–I": [180]}, "centre's_charge_e": {"intrinsic": 0.94, "Bader": 1.29}, "centre's_intrinsic_spin_population": 2.12, "dipole_moment_D": 0.0, "highest_filled_level_eV": -6.7, "orbital_gap_eV": 3.77, "zero_point_energy_kJ_per_mol": 3.2, "entropy_at_298_K_J_per_mol_K": 331, "strongest_harmonic_infrared_bands_[cm⁻¹,km/mol]": [[340, 144]], "atoms_Å": "Ti 0.000 0.000 0.000; I -2.175 0.416 1.355; I 2.176 -0.415 -1.355"}}, {"species": "HI", "name": "hydrogen iodide", "formula": "HI", "smiles": "I", "spin": "singlet"}], "notes_on_the_results": {"doubts": ["ωB97M-V's reaction energy is 61 kJ/mol below CCSD(T)'s 217 (both electronic), so the main value is unsure.", "Without the double hybrid the functionals' values of the barrier still span 59 kJ/mol, and no CCSD(T) decides between them.", "In ωB97M-V, the saddle is a mixture of spins (⟨S²⟩ is 1.00, against 0.00 for a pure singlet), and its energy isn't corrected for that.", "The DFT code warned of the saddle in r²SCAN-D4 (changed spin), so that method's value is less sure."]}, "run_times": ["search over shapes, conformers and spins, with the learned potential OrbMol-v2, 3 runs (2 to 5 atoms): 10 to 17 s each on 4 vCPUs (AMD EPYC).", "PBE0-D3(BJ) relaxations and vibrations, in the DFT code, 3 runs (2 to 5 atoms): 9 to 2,073 s each on 4 vCPUs (AMD EPYC).", "single points in four functionals, with PBE0's charges and bond orders, in the DFT code, 5 runs (2 to 5 atoms): 8 to 426 s each on 4 vCPUs (AMD EPYC).", "PBE0 single points without and with spin–orbit coupling, in the DFT code, 4 runs (2 to 5 atoms): 3 to 551 s each on 4 vCPUs (AMD EPYC).", "CCSD(T) in a triple-zeta basis, and MP2 in a quadruple-zeta one, in the DFT code, 2 runs (5 atoms): 37 to 166 s each on 16 vCPUs (AMD EPYC).", "CCSD(T) in a triple-zeta basis, and MP2 in a quadruple-zeta one, in the DFT code (3 atoms): 212 s on 8 vCPUs (AMD EPYC).", "CCSD(T) in a triple-zeta basis, and MP2 in a quadruple-zeta one, in the DFT code (2 atoms): 3 s on 4 vCPUs (AMD EPYC).", "search for the saddle point, with the learned potential OrbMol-v2 (5 atoms): 89 s on 4 vCPUs (AMD EPYC).", "PBE0-D3(BJ) saddle search and vibrations, in the DFT code (5 atoms): 2,018 s on 4 vCPUs (AMD EPYC)."]}